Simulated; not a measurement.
{"formula": "KPuVCl6", "space_group": "P-31c", "property": "band gap", "method": {"name": "HSE06, without phonons or spin–orbit coupling", "program": "dft", "known_error": "We have no test on such magnets, and in our tests on four magnetic dioxides of actinides HSE06 missed the measured gap by 0.3 eV on average."}, "notes": ["Excitations within a partly filled d shell can absorb light far below this gap.", "Spin–orbit coupling, which is left out, splits a partly filled f shell, and may change this gap markedly.", "The remaining notes are on the crystal's structure and ground state.", "A partly filled 5f shell has several states in r²SCAN, and a calculation can end in one that is up to 0.1 eV per atom above the lowest, with another gap and another ranking of the magnetic orders.", "r²SCAN puts the filled 5f levels of plutonium too high and the empty ones too low, so the real gap may be much wider than r²SCAN's, as it was by 1.5 to 2 eV in our tests of three dioxides.", "r²SCAN+U+rVV10 can choose the wrong magnetic order, or give one to a crystal that really has none."], "caution": "The crystal's structure or ground state is in some doubt; see the notes after the results.", "structure": {"cell": {"a": 6.785, "c": 13.117}, "sites": [["K", "2b", 0, 0, 0], ["Pu", "2c", "1/3", "2/3", 0.25], ["V", "2d", "2/3", "1/3", 0.25], ["Cl", "12i", 0.0256, 0.3771, 0.6384]], "relaxed_in": "r²SCAN+U+rVV10 (U = 1 eV on V)", "starting_structure": "a calculated one from the Alexandria database"}, "values": {"band_gap_eV": 2.75, "gap_type": "direct", "valence_top_at": "L", "conduction_bottom_at": "L", "least_direct_gap_eV": 2.75, "band_gap_with_spin_orbit_eV": null, "sizes_of_the_largest_moments_within_atomic_spheres_μB": {"Pu": 4.72, "V": 2.5}}, "ground_state": {"method": "r²SCAN+U+rVV10", "program": "dft", "energy_above_hull_meV_per_atom": 53, "band_gap_eV": 1.11, "band_gap_with_spin_orbit_eV": 0.98, "magnetic_order": "ferromagnetic", "kind_of_order_is_decided_in_this_method": false}, "notes_on_the_results": {"notes": ["Both edges belong to the majority spin.", "The conduction bands are as low at M, to within 0.01 eV.", "HSE06 with spin–orbit coupling isn't set up here for magnets. The change that the coupling makes in r²SCAN+U+rVV10 would leave a gap of 2.62 eV, but what it does to this partly filled shell there needn't hold in HSE06.", "The remaining notes are on the crystal's structure and ground state.", "The ground state's moments on plutonium are the spins alone, without the orbital moments that spin–orbit coupling brings. The real moments on plutonium, and their order, may be quite different, or they may vanish.", "The magnetic order is undecided, since the lowest states are too close to rank with confidence.", "The gap depends on the order: in r²SCAN+U+rVV10 and on the same k-points, another state, with a net moment of 5.0 μB per formula unit, has a gap that is 0.09 eV narrower.", "A distortion to a lower symmetry shifts atoms by up to 0.02 Å, which is averaged out in the structure that is given."]}, "run_times": {"this_property": ["HSE06 single point with band energies, 2 runs (18 atoms, 18 k-points, bands at 8 k-points, spin-polarised): 12 to 15 min each on 32 vCPUs (Intel Xeon).", "PBEsol+U single point, 2 runs (18 atoms, 9 k-points, spin-polarised): 41 to 91 s each on 4 vCPUs (Intel Xeon).", "PBEsol+U search for the lowest filling of the orbitals (18 atoms, 9 k-points, spin-polarised, light settings): 2.8 min on 4 vCPUs (Intel Xeon).", "Together these used 15 vCPU-hours."]}}